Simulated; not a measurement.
{"formula": "Ag5(PO4)Se", "space_group": "P4/nmm", "property": "point defect", "of": {"defect": "interstitial Ag"}, "method": {"name": "HSE06 supercell at one k-point, with the atoms held where r²SCAN left them after a search in PBEsol, and corrected for its size", "program": "VASP 6.6.1, with our DFT code for the band gap and the permittivities, and pydefect 0.10.1 for the correction"}, "notes": ["Charges from +3 to −1 were calculated, in a supercell of 66 atoms whose images lie 9.7 Å apart. There, at one mean-value k-point, away from Γ, VASP relaxed nine defect structures with PBEsol, and then, with r²SCAN, the best at each charge that the defect held. A relaxation stops, often at its first step in the second functional, once it is predicted to gain under 4 meV more in the first or 8 meV in the second, and that gain is counted. One that runs out of steps may have up to 50 meV left. The size correction (after Kumagai and Oba) uses a static permittivity of 10.4 to 15.1 by axis.", "Where Ag has a partly filled d or f shell, its levels are less sure, since its structures and spins come from semilocal functionals, and a hybrid too can misplace such a shell.", "Only its likeliest places were calculated, so a lower one may have been missed. Only the nearest neighbours are listed, so longer bonds may be left out.", "A shallow level's depth isn't the hybrid's own, since the model takes its mass and permittivity from the study in r²SCAN.", "The remaining notes are on the crystal's structure and ground state.", "r²SCAN puts Cu's and Ag's filled d levels too high, so such a compound's gap is typically 0.8 to 1.5 eV too narrow, and can close."], "structure": {"origin_choice": 2, "cell": {"a": 6.872, "c": 7.29}, "sites": [["Ag", "2c", 0.25, 0.25, 0.0308], ["Ag", "8j", 0.032, 0.032, 0.3053], ["P", "2a", 0.75, 0.25, 0], ["O", "8i", 0.25, 0.5656, 0.8775], ["Se", "2c", 0.25, 0.25, 0.5082]], "relaxed_in": "r²SCAN", "starting_structure": "a calculated one from the Materials Project"}, "values": {"host_band_gap_eV": 1.35, "stable_charges": [1, 0], "transition_levels": [{"charges": "+1/0", "above_valence_band_eV": 1.33, "below_conduction_band_eV": 0.02, "kind": "shallow donor"}]}, "ground_state": {"method": "r²SCAN", "program": "our DFT code", "energy_above_hull_meV_per_atom": 0, "magnetic_order": "none"}, "notes_on_the_results": {"notes": ["VASP then ran HSE06 on two of the defect's structures and on the perfect cell, with the atoms held. Those are the states that were stable in r²SCAN or might become so, with any other spin that lay lowest in PBEsol but that neither of the two could hold, and the hybrid hasn't tested any other charge. The valence-band top is the perfect cell's highest level, moved by r²SCAN's step from its k-point to the true top, and the gap of 1.4 eV is HSE06's by our DFT code.", "As the Fermi level rises through the gap, the defect's charge goes from +1 to 0. (+1/0) is shallow: no deeper state of its electron was found, and a hydrogen-like model with a calculated band mass of 0.29 free-electron masses binds it by roughly 0.023 eV. No negative state was found to be stable in the gap.", "Counting from the valence-band top, the study from r²SCAN's energies, in the same gap, has (+1/0) shallow, about 0.023 eV from the conduction-band bottom by a hydrogen-like model.", "At a charge of +1, it has 8 Ag at 2.88 Å, 4 O at 3.03 Å and 4 Se at 3.45 Å."], "on_the_method": {"known_error": "This sort of defect wasn't checked systematically, but donors' levels deeper than 0.1 eV were 0.3 eV from measured ones on average, and anion vacancies' 0.5 eV."}}, "run_times": {"this_property": ["Our DFT code, r²SCAN single point (22 atoms, 36 k-points): 24 s on 4 vCPUs (Intel Xeon).", "Our DFT code, HSE06 single point with band energies (22 atoms, 54 k-points, bands at 1 k-point): 3.4 min on 16 vCPUs (Intel Xeon).", "Our DFT code, r²SCAN single point with band energies (22 atoms, 54 k-points, bands at 4 k-points): 37 s on 4 vCPUs (Intel Xeon).", "Our DFT code, r²SCAN DFPT Γ-point phonons, permittivity and Born charges with their ground state (22 atoms, 5×5×5 k-mesh, 8×8×8 k-mesh for the density and further k-points of its own for the field's response): 18 s on one H100 GPU.", "pydefect, finite-size charge corrections, 11 runs: 2 to 3 s each on 4 vCPUs, summing to 23 s.", "Its runs, timed or not, include those on the perfect crystal, and the semilocal search for the defect's structures."]}}